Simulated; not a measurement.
{"material": "Pm-3m PrHg(111) on P6₃/mmc Ho(0001)", "family": "joints between two conductors", "design": {"substrate": "Ho", "film": "PrHg", "fit": 1}, "method": "One abrupt interface between two stoichiometric slabs in vacuum, at 0 K, with the film strained to the substrate. Indices are on the axes of each space group's standard setting. Each crystal was relaxed beforehand in r²SCAN+rVV10 in VASP. The learned potential PET-MAD ranked its faces and endings, and with D3 chose the arrangement, and but for magnetic metals and some other magnets set the film's thinning and inner displacements and each slab's far face, which DFT holds as they are. r²SCAN+rVV10 in our DFT code (PAW, 480 eV, dipole correction) relaxed up to 6 Å on each side of the interface, and the same atoms of each slab alone, for up to three pairs of endings. The values are those of the pair with the highest work of separation less the cost of its two cuts, which is the potential's less what the bare slabs gain in DFT.", "check_against_measurements": {"summary": "The works were compared with published values for 30 pairs. The 6 pairs of solid elements, whose values rest on estimated surface energies, were 0.27 J/m² off (root mean square), but the 24 of a metal on a carbide, nitride or boride, mostly measured as liquid drops and then raised by 28% (the median by which the solid metals' calculated surface energies exceed their liquids' measured surface tensions), were 1.3 J/m² too high on average, and their differences hardly beat predicting none (1.15 against 1.26 J/m²). The work functions of 41 faces, nearly all of elements, were 0.31 eV off, and 0.11 eV too low on average. Works between other compounds, and the distance, are unchecked. About a fifth of the library was added after this comparison: most of its magnets, ordered alloys and semimetals, every crystal of over 24 atoms, and those with Pr, Nd or a noble gas.", "properties": {"work of separation": {"bar": "missed, with an error in a change of 1.18 J/m², against a bar of 0.45 and 1.44 for predicting no change", "least_change_taken_as_resolved": "1.45 J/m²"}, "contact potential": {"bar": "missed, with an error in a change of 0.41 eV, against a bar of 0.30 and 0.82 for predicting no change", "least_change_taken_as_resolved": "0.45 eV"}}}, "known_limit": "Where our DFT code holds a lanthanide's 4f shell in the core, it uses pslibrary's PAW files with an added f projector. That projector was set by agreement with VASP, so a repeat in VASP isn't wholly independent.", "warnings": ["The 4f electrons of Pr and Ho are held in the core, as for a trivalent atom, by pslibrary's PAW files with an added f projector that was set by agreement with VASP.", "Nothing tests how far the two crystals would react in time, or whether this interface could be grown. Other faces, endings or oxygen contents can give very different values."], "substrate": {"formula": "Ho", "space_group": "P6_3/mmc", "lattice_lengths_A": [3.595, 3.595, 5.544], "face": "(0001)", "cells_in_the_ending": 1, "outer_planes_before_relaxing": "Ho, Ho at 2.8 Å", "bare_work_function_eV": 3.36}, "film": {"formula": "PrHg", "space_group": "Pm-3m", "lattice_lengths_A": [3.825, 3.825, 3.825], "face": "(111)", "cells_in_the_ending": 1, "outer_planes_before_relaxing": "Hg, Pr at 1.1 Å, Hg at 2.2 Å", "on_the_relaxed_bare_face": "each element's outermost atom lies at a depth of 0.0 Å for Hg and 0.8 Å for Pr", "note": "The lattice lengths are the unstrained crystal's, and the bare levels the strained film's.", "bare_work_function_eV": 3.69}, "fit": "4 cells of PrHg(111) on 9 of Ho(0001), with [1-10] along [11-20], in 100.7 Å² and 93 atoms; the film is strained by −0.3% and −0.3% in the plane and +0.5% along its normal", "values": {"work_of_separation_J_per_m2": 2.09, "shortest_distance_across_A": 2.87, "contact_potential_eV": 0.32}, "standard_errors": {}, "definitions": {"work_of_separation_J_per_m2": "The energy to part the interface into two relaxed slabs, with the film still strained.", "shortest_distance_across_A": "The shortest distance between an atom of the substrate and one of the film.", "contact_potential_eV": "The film's work function less the substrate's, on the bare faces that join."}, "search": ["the learned potential PET-MAD, with D3's dispersion, relaxed 32 placings of 2 pairs of endings, and has a work of separation of 2.00 J/m² for this one", "Ho ends, before relaxing and in one cell of its face, in Ho, Ho at 2.8 Å", "PrHg ends, before relaxing and in one cell of its face, in Hg, Pr at 1.1 Å, Hg at 2.2 Å", "the potential has no spin, and was given Y in place of Ho and La in place of Pr"], "other_endings": ["in the same DFT with PrHg ending in Pr, Hg at 1.1 Å, Pr at 2.2 Å, which ranks 0.12 J/m² behind: contact potential −0.72 eV and work of separation 1.95 J/m², with a bare work function of 2.64 eV for PrHg and Hg–Ho nearest across (its joined cell's furthest atom, of Hg, moved 1.20 Å; less sure, for a rearranged joined cell)"], "bonding": "shortest distance across 2.87 Å (Hg–Ho, the film's atom first); contacts within 1.17 times their covalent radii and 0.7 Å of both atoms' shortest: Hg–Ho 10.9 per nm² at 2.87–3.32 Å, Pr–Ho 4.0 per nm² at 3.50–3.62 Å", "structure": {"cell_A": [[10.784, 0.0, 0.0], [-5.392, 9.339, 0.0], [0.0, 0.0, 40.32]], "symbols": "Ho Ho Ho Ho Ho Ho Ho Ho Ho Ho Ho Ho Ho Ho Ho Ho Ho Ho Ho Ho Ho Ho Ho Ho Ho Ho Ho Ho Ho Ho Ho Ho Ho Ho Ho Ho Ho Ho Ho Ho Ho Ho Ho Ho Ho Pr Hg Pr Hg Pr Hg Pr Hg Pr Hg Pr Hg Pr Hg Pr Hg Pr Hg Pr Hg Pr Hg Pr Hg Pr Hg Pr Hg Pr Hg Pr Hg Pr Hg Pr Hg Pr Hg Pr Hg Pr Hg Pr Hg Pr Hg Pr Hg", "substrate_atoms": 45, "positions_from_the_learned_potential_A": [[1.8, 1.02, 7.23], [0.0, 2.07, 9.99], [1.8, 1.04, 12.86], [0.05, 2.06, 15.69], [1.9, 1.18, 18.81], [0.0, 4.14, 7.23], [-1.8, 5.19, 9.99], [0.0, 4.15, 12.86], [-1.81, 5.22, 15.8], [0.04, 4.09, 18.44], [-1.8, 7.25, 7.23], [-3.59, 8.3, 9.99], [-1.8, 7.26, 12.86], [-3.62, 8.31, 15.92], [-1.81, 7.24, 18.97], [5.39, 1.02, 7.23], [3.6, 2.07, 9.99], [5.39, 1.04, 12.86], [3.6, 2.06, 15.73], [5.48, 1.05, 18.56], [3.6, 4.14, 7.23], [1.8, 5.19, 9.99], [3.59, 4.15, 12.86], [1.78, 5.18, 15.6], [3.6, 4.22, 18.38], [1.8, 7.25, 7.23], [0.0, 8.3, 9.99], [1.8, 7.26, 12.86], [-0.06, 8.31, 15.74], [1.71, 7.22, 18.35], [8.99, 1.02, 7.23], [7.19, 2.07, 9.99], [8.99, 1.04, 12.86], [7.2, 2.1, 15.76], [9.04, 0.96, 18.33], [7.19, 4.14, 7.23], [5.39, 5.19, 9.99], [7.19, 4.15, 12.86], [5.44, 5.22, 15.77], [7.23, 4.08, 18.78], [5.39, 7.25, 7.23], [3.6, 8.3, 9.99], [5.39, 7.26, 12.86], [3.61, 8.25, 15.71], [5.21, 7.24, 18.96], [-0.97, 7.19, 33.09], [1.72, 5.63, 32.24], [-0.97, 4.08, 30.93], [-0.97, 7.2, 29.86], [1.73, 5.64, 28.6], [-0.96, 4.09, 27.47], [-0.96, 7.2, 26.36], [1.7, 5.66, 25.3], [-0.71, 3.9, 24.07], [-1.05, 6.97, 23.08], [1.93, 5.64, 21.51], [-1.23, 4.71, 20.97], [4.42, 7.19, 33.09], [7.12, 5.63, 32.24], [4.42, 4.08, 30.93], [4.43, 7.2, 29.86], [7.12, 5.64, 28.6], [4.43, 4.09, 27.47], [4.43, 7.2, 26.36], [7.17, 5.64, 25.3], [4.2, 4.1, 24.06], [4.38, 7.57, 22.7], [6.82, 5.64, 22.13], [4.85, 3.5, 20.88], [1.72, 2.52, 33.09], [4.42, 0.96, 32.24], [-3.67, 8.75, 30.93], [1.73, 2.53, 29.86], [4.43, 0.97, 28.6], [-3.66, 8.76, 27.47], [1.73, 2.53, 26.36], [4.48, 1.03, 25.25], [-3.67, 8.98, 24.18], [1.96, 2.47, 22.2], [4.58, 0.53, 21.84], [-3.83, 8.65, 21.05], [7.12, 2.52, 33.09], [9.81, 0.96, 32.24], [1.73, 8.75, 30.93], [7.12, 2.53, 29.86], [9.82, 0.97, 28.6], [1.73, 8.76, 27.47], [7.12, 2.53, 26.36], [9.76, 0.92, 25.23], [1.72, 8.66, 24.1], [7.02, 2.49, 23.05], [9.79, 1.44, 21.63], [2.02, 8.92, 20.77]], "relaxed_positions_A": [[1.8, 1.02, 7.23], [0.0, 2.07, 9.99], [1.8, 1.04, 12.86], [0.05, 2.07, 15.6], [1.81, 1.32, 18.77], [0.0, 4.14, 7.23], [-1.8, 5.19, 9.99], [0.0, 4.15, 12.86], [-1.84, 5.25, 15.66], [0.02, 4.24, 18.17], [-1.8, 7.25, 7.23], [-3.59, 8.3, 9.99], [-1.8, 7.26, 12.86], [-3.6, 8.32, 15.97], [-1.61, 7.21, 18.98], [5.39, 1.02, 7.23], [3.6, 2.07, 9.99], [5.39, 1.04, 12.86], [3.57, 2.08, 15.63], [5.38, 1.09, 18.31], [3.6, 4.14, 7.23], [1.8, 5.19, 9.99], [3.59, 4.15, 12.86], [1.79, 5.22, 15.42], [3.54, 4.26, 18.18], [1.8, 7.25, 7.23], [0.0, 8.3, 9.99], [1.8, 7.26, 12.86], [-0.07, 8.32, 15.64], [1.78, 7.33, 18.12], [8.99, 1.02, 7.23], [7.19, 2.07, 9.99], [8.99, 1.04, 12.86], [7.19, 2.1, 15.65], [9.03, 1.07, 18.24], [7.19, 4.14, 7.23], [5.39, 5.19, 9.99], [7.19, 4.15, 12.86], [5.42, 5.25, 15.67], [7.19, 4.15, 18.51], [5.39, 7.25, 7.23], [3.6, 8.3, 9.99], [5.39, 7.26, 12.86], [3.65, 8.3, 15.63], [5.17, 7.2, 18.96], [-0.94, 7.11, 32.75], [1.76, 5.56, 31.9], [-0.94, 4.01, 30.59], [-0.93, 7.13, 29.51], [1.76, 5.57, 28.25], [-0.93, 4.01, 27.13], [-0.93, 7.13, 26.02], [1.75, 5.6, 24.99], [-0.72, 3.94, 23.87], [-0.95, 7.07, 22.75], [1.75, 5.68, 21.24], [-1.28, 3.87, 20.7], [4.45, 7.11, 32.75], [7.15, 5.56, 31.9], [4.45, 4.01, 30.59], [4.46, 7.13, 29.51], [7.15, 5.57, 28.25], [4.46, 4.01, 27.13], [4.46, 7.13, 26.02], [7.17, 5.59, 25.02], [4.24, 4.01, 23.86], [4.43, 7.14, 22.64], [7.13, 5.53, 21.86], [4.85, 3.75, 20.69], [1.76, 2.44, 32.75], [4.45, 0.89, 31.9], [-3.63, 8.68, 30.59], [1.76, 2.46, 29.51], [4.46, 0.9, 28.25], [-3.63, 8.68, 27.13], [1.76, 2.46, 26.02], [4.47, 0.92, 25.0], [-3.65, 8.83, 23.91], [1.78, 2.56, 21.85], [4.48, 0.82, 21.71], [-3.64, 8.57, 20.82], [7.15, 2.44, 32.75], [9.84, 0.89, 31.9], [1.76, 8.68, 30.59], [7.15, 2.46, 29.51], [9.85, 0.9, 28.25], [1.76, 8.68, 27.13], [7.16, 2.46, 26.02], [9.81, 0.88, 24.98], [1.77, 8.61, 23.91], [7.14, 2.43, 22.65], [9.81, 0.9, 21.65], [1.79, 8.96, 20.58]], "largest_force_eV_per_A": 0.046}, "run_times": ["structure search with the learned potential PET-MAD and D3 (93 atoms): 163 s on 16 vCPUs (AMD EPYC).", "r²SCAN+rVV10 relaxation of a slab in our DFT code, 5 runs (45 to 93 atoms): 77 to 716 s each on 16 vCPUs (AMD EPYC, Intel Xeon).", "r²SCAN+rVV10 single point of a slab in our DFT code, 5 runs (45 to 93 atoms): 73 to 776 s each on 16 vCPUs (AMD EPYC, Intel Xeon)."]}